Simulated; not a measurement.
{"formula": "Sc2HfIr3", "space_group": "Cmmm", "property": "plasma frequency and Fermi velocity", "method": {"name": "r²SCAN", "program": "The DFT code and BoltzTraP2 26.3.1", "known_error": "In our tests on 28 metals, its plasma frequencies missed the measured ones by 13% in the median and were mostly too high, most of all in the magnets Fe and FeSn, at 1.7 and 2.6 times the measured."}, "notes": ["BoltzTraP2 interpolated the bands from 336 irreducible k-points. The sums over the Fermi surface are at 300 K, without spin–orbit coupling. The plasma frequency is Drude's, unscreened. All electrons are taken to have one mean free path λ, which isn't calculated. Correlations that make electrons heavier are left out."], "structure": {"cell": {"a": 4.439, "b": 13.298, "c": 3.434}, "sites": [["Sc", "4i", 0, 0.3314, 0], ["Hf", "2a", 0, 0, 0], ["Ir", "2c", 0.5, 0, 0.5], ["Ir", "4j", 0, 0.1644, 0.5]], "relaxed_in": "r²SCAN", "starting_structure": "a calculated one from the Alexandria database"}, "values": {"plasma_frequency_eV": 5.11, "rms_fermi_velocity_1e5_m_per_s": 7.53, "resistivity_times_mean_free_path_1e-16_ohm_m2": 14.9, "lowest_plasma_frequency_eV": 2.94, "highest_plasma_frequency_eV": 7.73, "resistivity_times_mean_free_path_along_best_axis_1e-16_ohm_m2": 6.58, "resistivity_times_mean_free_path_along_worst_axis_1e-16_ohm_m2": 43.9}, "ground_state": {"method": "r²SCAN", "program": "dft", "energy_above_hull_meV_per_atom": 11, "magnetic_order": "none"}, "notes_on_the_results": {"notes": ["The plasma frequency is 7.73 eV along c, 3.17 along a and 2.94 along b, with a root mean square of 5.11. On their own k-mesh, these sums have 0.30 states per eV and atom at the Fermi level.", "The resistivity times λ is 6.58 × 10⁻¹⁶ Ω m² along c, 37.5 along a and 43.9 along b, with a harmonic mean of 14.9."]}, "run_times": {"this_property": ["r²SCAN single point with band energies (6 atoms, 432 k-points, bands at 136 k-points): 17 s on 4 vCPUs (AMD EPYC).", "r²SCAN single point with band energies, 2 runs (6 atoms, 432 k-points): 5 s (bands at 336 k-points) and 9 s (bands at 320 k-points) on 16 vCPUs (AMD EPYC).", "BoltzTraP2, band interpolation and Boltzmann transport, 2 runs (6 atoms, 7 bands): 18 s (136 irreducible k-points) and 19 s (336 irreducible k-points) on 4 vCPUs (AMD EPYC).", "Together these used 7.3 vCPU-minutes."]}}